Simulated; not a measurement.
{"formula": "Pt3In2", "space_group": "P6_3/mmc", "property": "electric field gradients and quadrupole couplings", "method": {"name": "r²SCAN", "program": "dft", "known_error": "In our tests on 74 crystals, 83 quadrupole couplings of various elements lay typically 10% from the measured ones, and within 25% four times in five, though small ones can be far off."}, "notes": ["The gradients are for atoms at rest. Vzz is the tensor's principal value of largest size. A coupling is the size of eQVzz/h, for the isotope's tabulated quadrupole moment Q (Stone, IAEA, INDC(NDS)-0833, 2021). A site's number counts its element's sites in the structure's order.", "Spin–orbit coupling is left out, which can move the gradients at and beside Pt and In. In our tests it moved some heavy elements' by next to nothing, and Bi's in Bi₂Se₃ by over half."], "values": {"sites": {"Pt": {"Vzz_1e21_V_per_m2": null}, "In1": {"Vzz_1e21_V_per_m2": -18.6, "asymmetry": 0.0, "Vzz_axis": "along c", "isotope": "115In", "quadrupole_coupling_size_MHz": 348, "highest_NQR_line_MHz": 58.0}, "In2": {"Vzz_1e21_V_per_m2": -21.4, "asymmetry": 0.0, "Vzz_axis": "along c", "isotope": "115In", "quadrupole_coupling_size_MHz": 399, "highest_NQR_line_MHz": 66.4}, "In3": {"Vzz_1e21_V_per_m2": 15.0, "asymmetry": 0.0, "Vzz_axis": "along c", "isotope": "115In", "quadrupole_coupling_size_MHz": 280, "highest_NQR_line_MHz": 46.7}}}, "structure": {"cell": {"a": 5.613, "c": 13.825}, "sites": [["Pt", "12k", 0.1657, 0.3314, 0.0905], ["In", "2b", 0, 0, 0.25], ["In", "2c", "1/3", "2/3", 0.25], ["In", "4f", "1/3", "2/3", 0.5824]], "relaxed_in": "r²SCAN", "starting_structure": "a calculated one from the Materials Project"}, "ground_state": {"method": "r²SCAN", "program": "dft", "energy_above_hull_meV_per_atom": 0, "magnetic_order": "none"}, "notes_on_the_results": {"notes": ["In 10²¹ V/m², Vzz comes out as −15.8 (asymmetry 0.68) at Pt. That isn't given as a value, since it's what is left of large parts that cancel, on which our codes have disagreed.", "By Löwdin's projections, In1's p orbital along the axis of Vzz holds 0.81 electrons, and the two across it 0.57 each on average; In2's p orbital along the axis of Vzz holds 0.90 electrons, and the two across it 0.60 each on average; In3's p orbital along the axis of Vzz holds 0.54 electrons, and the two across it 0.74 each on average. These counts move charge from anions to cations, so they compare only between sites with like neighbours, and to about 0.03 electron. They can explain a change of tens of percent in a gradient, but no smaller one."]}, "run_times": {"this_property": ["r²SCAN single point with electric field gradients, 2 runs (20 atoms): 12 s (720 k-points) and 20 s (324 k-points) on 16 vCPUs (AMD EPYC).", "r²SCAN single point (20 atoms, 324 k-points): 13 s on 16 vCPUs (AMD EPYC).", "Together these used 12 vCPU-minutes."]}}